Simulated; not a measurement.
{"formula": "Cu2MgSiSe3S", "space_group": "Cm", "property": "point defect", "of": {"defect": "Al on Mg's site"}, "method": {"name": "r²SCAN supercell at one k-point, searched from several starting structures in PBEsol, corrected for its size, and set against HSE06's band edges", "program": "VASP 6.6.1, with our DFT code for the band edges and the permittivity, and pydefect 0.10.1 for the correction", "known_error": "Twenty donors' levels were 0.15 eV from measured ones on average, but the seven deeper than 0.1 eV were 0.4 off and the worst 1.4; formation energies were 0.5 eV off for Schottky and Frenkel pairs, nearly all in halides, and a like calculation of neutral oxygen vacancies was 0.8 eV off."}, "notes": ["Charges from +1 to −3 were calculated, in a supercell of 48 atoms whose images lie 10.3 Å apart. There, at one mean-value k-point, away from Γ, VASP relaxed 19 defect structures with PBEsol, and then, with r²SCAN, the best at each charge that the defect held. A relaxation stops, often at its first step in the second functional, once it is predicted to gain under 4 meV more in the first or 8 meV in the second, and that gain is counted. One that runs out of steps may have up to 50 meV left. The size correction (after Kumagai and Oba) uses a static permittivity of 8.8 to 9.1 by axis.", "Only the nearest neighbours are listed, so longer bonds may be left out.", "The remaining notes are on the crystal's structure and ground state.", "r²SCAN puts Cu's and Ag's filled d levels too high, so such a compound's gap is typically 0.6 to 1.1 eV too narrow, and can close."], "caution": "Some of these results are doubtful; see the notes after them.", "structure": {"cell": {"a": 7.922, "b": 7.937, "c": 6.629, "beta": 126.18}, "sites": [["Cu", "4b", 0, 0.2359, 0], ["Mg", "2a", 0.4812, 0, 0.4739], ["Si", "2a", 0.9988, 0, 0.4828], ["Se", "2a", 0.6395, 0, 0.2252], ["Se", "4b", 0.1235, 0.2298, 0.7423], ["S", "2a", 0.0955, 0, 0.2384]], "relaxed_in": "r²SCAN", "starting_structure": "a calculated one from the Open Quantum Materials Database"}, "values": {"host_band_gap_eV": 2.22, "stable_charges": null, "transition_levels": [{"charges": "+1/0", "above_valence_band_eV": null, "below_conduction_band_eV": null}, {"charges": "0/-1", "above_valence_band_eV": null, "below_conduction_band_eV": null}], "formation_energy_with_fermi_level_at_valence_band_top_eV": {"+1": -0.12, "0": null, "-1": 4.0, "-2": 6.7, "-3": 9.41}, "formation_energy_with_fermi_level_in_mid_gap_eV": null, "growth_for_these_energies": {"favours_the_defect": "most", "chemical_potentials_from_elements_at_0_K_eV": {"Al": -1.8, "Mg": -2.36}, "in_equilibrium_with": ["the phases into which the crystal would decompose, in its place", "elemental Cu", "solid Mg₂SiS₄ from the Materials Project", "solid Cu₄Si from our own calculations", "solid CuAlS₂ from the Materials Project"]}, "unpaired_electrons": {"+1": 0, "0": 1, "-1": 0}}, "ground_state": {"method": "r²SCAN", "program": "our DFT code", "energy_above_hull_meV_per_atom": 20, "magnetic_order": "none"}, "notes_on_the_results": {"notes": ["Aligned by the mean electrostatic potential, HSE06's valence-band top lies 0.67 eV below r²SCAN's, and its conduction-band bottom 0.09 eV above r²SCAN's, whose gap is 1.46 eV with the supercell's settings. Unless it is said below, a deep level stays put while those edges move, so its depth changes by that edge's shift.", "The charges' crossing (+1/−1) lies 2.06 eV above the valence-band top.", "At a charge of +1, it has 1 S at 2.35 Å and 3 Se at 2.46 Å, where Mg had 1 S at 2.48 Å and 3 Se at 2.59 Å. At a charge of −1, it has 1 S at 2.28 Å, 1 Si at 2.42 Å and 2 Se at 2.53 Å, where Mg had 1 S at 2.48 Å and 3 Se at 2.59 Å (of which 1 Se is now 3.26 Å away), and lies 0.9 Å off the site. At a charge of 0 the defect has the localised electron. 26% of its orbital is on one Si, with 14% on one S and 27% in all on three Se nearby. The Si's bond to S, of 2.25 Å, lengthens by 0.23 Å, and its 3 bonds to Se, of 2.29 Å, lengthen by 0.06 Å.", "These energies put the crystal 20 meV per atom above its competing phases of other formulas, which is within the functional's error, so it is taken as level with them, which narrows the chemical potentials' range or fixes them.", "The following capture's numbers are only for information, and aren't settled, since the energy of one of its two charges isn't. At a charge of 0 the defect can capture a hole from the valence-band top, which frees 1.91 eV. The atoms then move, by 3.7 amu^½ Å in mass-weighted distance, and give 0.53 eV to phonons, so the emission peaks at 1.38 eV. Of that relaxation, 0.05 eV is the correction for the cell's size, mostly for the ions' polarisation beyond it. The motion and its forces are only those within the cell. By the forces that set off that motion, the phonons' mean energy is 29 meV, and so the Huang–Rhys factor is 19. That makes the band 0.29 eV wide at half its height in the cold, and 0.41 eV at 300 K. The two states' parabolas cross 0.89 eV up, which is the classical barrier to capture without light. Any error in HSE06's gap passes into these energies.", "At a charge of −3 at least one starting structure didn't settle, or rearranged the whole cell, and is left out.", "At a charge of 0 the electron is loosely trapped. In our tests such ones came out up to 1.1 eV deeper than in HSE06, so that charge's energy and levels aren't settled. That charge may be the lowest in mid-gap, so the energy there isn't settled.", "These numbers aren't settled, and are only for information. The charges that came out stable are +1, 0 and −1. With the Fermi level at the valence-band top, the formation energy came out at 1.79 eV at a charge of 0. A localised carrier's energy is from an orbital of the distorted cell without it, and moves with its band edge from r²SCAN to HSE06. Counted from the valence-band top, the runs put the level (+1/0) at 1.92 eV and the level (0/−1) at 2.21 eV. In mid-gap the formation energy came out at 0.99 eV.", "With the Fermi level less than 0.12 eV above the valence-band top its energy is below zero, so it would form until it had pushed the Fermi level back."]}, "run_times": {"this_property": ["Our DFT code, r²SCAN single point (8 atoms, 60 k-points): 13 s on 4 vCPUs (AMD EPYC).", "Our DFT code, HSE06 single point with band energies (8 atoms, 100 k-points, bands at 3 k-points): 94 s on 16 vCPUs (AMD EPYC).", "Our DFT code, r²SCAN single point with band energies (8 atoms, 5×5×5 k-mesh, bands at 4 k-points): 16 s on 4 vCPUs (AMD EPYC).", "Our DFT code, r²SCAN DFPT Γ-point phonons, permittivity and Born charges with their ground state (8 atoms, 128 k-points, further k-points of its own for the field's response): 67 s on 16 vCPUs (AMD EPYC).", "pydefect, finite-size charge corrections, 23 runs: 2 to 3 s each on 4 vCPUs (AMD EPYC), summing to 51 s.", "Its runs, timed or not, include those on the perfect crystal, and any on an element, but not those behind its hull of competing phases."]}}